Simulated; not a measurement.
{"formula": "TlOsF6", "space_group": "R-3m", "property": "Mössbauer parameters", "of": {"nucleus": "189Os"}, "method": {"name": "r²SCAN", "program": "dft", "known_error": "These runs use the DFT code's usual PAW data, as the ground state did."}, "notes": ["The parameters are for atoms at rest. Velocities are for the γ ray of 36.2 keV. The coupling is eQVzz, for the ground level's tabulated quadrupole moment Q of +860 mb (Stone, IAEA, INDC(NDS)-0833, 2021).", "The hyperfine field rests on the calculated magnetic order, leaves out its orbital and dipolar parts, which can be as large, and isn't given as a value. It has hardly been tested at this nucleus, and may be several times off.", "The isomer shift is against a source of ¹⁸⁹Ir, from the density at the nucleus by a straight line that is fitted to the measured shifts of 5 sites. So few sites, none of them in an alloy, make the known error itself unsure, and three of them are complex ions, which we calculated in salts of our own choice. We haven't compared this nucleus's calculated couplings with measured ones.", "Spin–orbit coupling is left out, which can move the gradients at and beside Tl and Os. In our tests it moved some heavy elements' by next to nothing, and Bi's in Bi₂Se₃ by over half.", "The gradients are those of the magnetic state, whose order, uneven filling of the orbitals or slight distortion can give a site a gradient or an asymmetry that the structure's symmetry forbids.", "The gradient at Os depends on how its open d shell is filled, which spin–orbit coupling, left out here, can change. In our tests on four salts of Fe with nearly degenerate d orbitals, the splittings were mostly 1.6 to 3 times too large.", "The remaining notes are on the crystal's structure and ground state.", "With spin–orbit coupling a gap in r²SCAN is usually too narrow, so it needn't be nearer the real one than the gap without.", "The magnetic orders were compared without spin–orbit coupling, which is strong on Os, and can change which is lowest.", "r²SCAN can choose the wrong magnetic order, or give one to a crystal that really has none."], "caution": "The crystal's structure or ground state is in some doubt; see the notes after the results.", "values": {"sites": {"Os": {"isomer_shift_mm_per_s": 0.17, "quadrupole_coupling_mm_per_s": -1.62, "Vzz_1e21_V_per_m2": -2.28, "asymmetry": 0.01, "Vzz_axis": "along c", "contact_hyperfine_field_T": null}}}, "structure": {"cell": {"a": 5.524, "c": 15.351}, "sites": [["Tl", "3a", 0, 0, 0], ["Os", "3b", 0, 0, 0.5], ["F", "18h", 0.1601, 0.8399, 0.4281]], "relaxed_in": "r²SCAN", "starting_structure": "a calculated one from the Alexandria database"}, "ground_state": {"method": "r²SCAN", "program": "dft", "energy_above_hull_meV_per_atom": 30, "magnetic_order": "antiferromagnetic"}, "notes_on_the_results": {"notes": ["At Os the calculation gives a contact hyperfine field of size 132.3 T.", "By Löwdin's projections in the DFT code, Os's d orbitals hold 5.37 electrons, and dxy + dx²−y² − (dxz + dyz)/2 − dz² is +0.01, with z along the axis of Vzz. These counts move charge from anions to cations, so they compare only between sites with like neighbours, and to about 0.03 electron. A positive imbalance makes Vzz more positive, but uneven p orbitals, which aren't counted, often outweigh it.", "The remaining notes are on the crystal's structure and ground state.", "The crystal lies 30 meV per atom above another structure of this formula, one from our own calculations in space group R-3.", "Without a U, the gap in r²SCAN of a compound with moments on an open d shell can be several times too narrow."]}, "run_times": {"this_property": ["r²SCAN single point with electric field gradients (16 atoms, 200 k-points, spin-polarised): 56 s on 4 vCPUs (Intel Xeon).", "r²SCAN single point (16 atoms, 200 k-points, spin-polarised): 47 s on 16 vCPUs (Intel Xeon).", "Together these used 16 vCPU-minutes."]}}